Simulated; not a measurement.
{"formula": "Si3N4", "space_group": "P31c", "property": "point defect", "of": {"defect": "H on N's site", "site": ["N", "2a", 0, 0, 0.2927]}, "method": {"name": "r²SCAN supercell at one k-point, searched from several starting structures in PBEsol, corrected for its size, and set against HSE06's band edges, with the energies of the states that are stable or nearly so from a larger supercell of 168 atoms", "program": "VASP 6.6.1, with our DFT code for the band edges and the permittivity, and pydefect 0.10.1 for the correction", "known_error": "This sort of defect wasn't checked systematically, but donors' levels deeper than 0.1 eV were 0.4 eV from measured ones on average, and anion vacancies' 0.6 eV; formation energies were 0.5 eV off for Schottky and Frenkel pairs, nearly all in halides, and a like calculation of neutral oxygen vacancies was 0.8 eV off; those tests had no larger supercell."}, "notes": ["H₂ and N₂ are taken as no richer than at 1000 K and 1 bar, and all else is at 0 K.", "The remaining notes are on the crystal's structure and ground state.", "The gap in r²SCAN is typically 20 to 30% too narrow, by our tests."], "caution": "Some of these results are doubtful; see the notes after them.", "values": {"host_band_gap_eV": 6.13, "stable_charges": [2, 0, -1, -2], "further_charges_may_be_stable": true, "transition_levels": [{"charges": "+2/0", "above_valence_band_eV": 1.71, "below_conduction_band_eV": 4.42}, {"charges": "0/-1", "above_valence_band_eV": 4.25, "below_conduction_band_eV": 1.88}, {"charges": "-1/-2", "above_valence_band_eV": 4.32, "below_conduction_band_eV": 1.82}], "formation_energy_with_fermi_level_at_valence_band_top_eV": {"+2": 0.38, "+1": 2.1, "0": 3.81, "-1": 8.06, "-2": 12.37}, "formation_energy_with_fermi_level_in_mid_gap_eV": 3.81, "growth_for_these_energies": {"favours_the_defect": "most", "chemical_potentials_from_elements_at_0_K_eV": {"H": -0.71, "N": -2.24}, "in_equilibrium_with": ["H₂ gas at 1000 K and 1 bar", "elemental Si"]}, "unpaired_electrons": {"+2": 0, "0": 0, "-1": 1, "-2": 0}, "capture_of_a_carrier": {"charge_before": -1, "captures": "hole", "zero_phonon_line_eV": 4.25, "relaxation_energy_eV": 1.05, "mean_phonon_energy_meV": 89, "huang_rhys_factor": 11.8, "classical_barrier_to_nonradiative_capture_eV": 2.43, "emission_peak_if_radiative_eV": 3.2, "emission_width_at_300_K_eV": 0.74}}, "structure": {"cell": {"a": 7.752, "c": 5.62}, "sites": [["Si", "6c", 0.082, 0.5125, 0], ["Si", "6c", 0.0863, 0.8329, 0.2921], ["N", "2a", 0, 0, 0.2927], ["N", "2b", "1/3", "2/3", 0.9444], ["N", "6c", 0.0034, 0.6852, 0.0386], ["N", "6c", 0.0455, 0.3902, 0.2727]], "relaxed_in": "r²SCAN", "starting_structure": "a calculated one from the Materials Project"}, "ground_state": {"method": "r²SCAN", "program": "our DFT code", "energy_above_hull_meV_per_atom": 0, "magnetic_order": "none"}, "notes_on_the_results": {"notes": ["Charges from +2 to −4 were calculated, in a supercell of 84 atoms whose images lie 9.6 Å apart. There, at one mean-value k-point, away from Γ, VASP relaxed 91 defect structures with PBEsol, and then, with r²SCAN, the best at each charge that the defect held. A relaxation stops, often at its first step in the second functional, once it is predicted to gain under 4 meV more in the first or 8 meV in the second, and that gain is counted. One that runs out of steps may have up to 50 meV left. The size correction (after Kumagai and Oba) uses a static permittivity of 7.6 to 7.8 by axis. Each of three sites of N had its own search through the charges. The numbers here are for the site N1, on which the defect costs least in r²SCAN, to within 0.05 eV, at a charge of 0. Of the four sites that N has, only three were calculated.", "Aligned by the mean electrostatic potential, HSE06's valence-band top lies 0.70 eV below r²SCAN's, and its conduction-band bottom 0.10 eV above r²SCAN's, whose gap is 5.33 eV with the supercell's settings. Unless it is said below, a deep level stays put while those edges move, so its depth changes by that edge's shift.", "With r²SCAN, VASP also relaxed the states that are stable or nearly so in a larger supercell, of 168 atoms whose images lie 13.4 Å apart, and corrected them likewise. That changed their energies by +0.02 eV at +2, +0.01 eV at +1, −0.04 eV at 0, +0.03 eV at −1, 0.00 eV at −2, +0.04 eV at −3 and +0.05 eV at −4. The results include those changes, while the structures, the relaxation that follows a capture and any other state's energy are the first cell's. Counting from the valence-band top, the first cell alone gave (+2/+1) at 1.73 eV; (+1/0) at 1.76 eV; (0/−1) at 4.18 eV; (−1/−2) at 4.34 eV; (−2/−3) at 6.03 eV. Not all of that is settled.", "The level (+2/0) takes more than one electron at once, but there the charge +1 lies 0.01 eV higher, so near that a negative U isn't shown.", "At a charge of +2, it has 3 Si at 1.92 to 1.99 Å, where N had 3 Si at 1.73 Å. At a charge of 0, it has 1 Si at 1.41 Å, where N had 3 Si at 1.73 Å (of which 2 Si are now 1.97 to 2.25 Å away), and lies 0.7 Å off the site. At a charge of −1, with one unpaired electron and 66% of the atoms' spin on two Si and one N, it has 2 Si at 1.45 to 1.74 Å, where N had 3 Si at 1.73 Å (of which 1 Si is now 2.41 Å away), and lies 0.8 Å off the site. At a charge of −2, it has 2 Si at 1.53 to 1.66 Å, where N had 3 Si at 1.73 Å (of which 1 Si is now 2.55 Å away), and lies 1.2 Å off the site. At a charge of −3, with one unpaired electron and 45% of the atoms' spin on two Si, it has 2 Si at 1.59 to 1.71 Å, where N had 3 Si at 1.73 Å (of which 2 Si are now 2.17 to 2.82 Å away), and lies 1.7 Å off the site.", "At a charge of −1 the defect can capture a hole from the valence-band top, which frees 4.25 eV. The atoms then move, by 1.9 amu^½ Å in mass-weighted distance, and give 1.05 eV to phonons, so the emission peaks at 3.20 eV. Of that relaxation, 0.23 eV is the correction for the cell's size, mostly for the ions' polarisation beyond it. The motion and its forces are only those within the cell. By the forces that set off that motion, the phonons' mean energy is 89 meV, and so the Huang–Rhys factor is 12. That makes the band 0.72 eV wide at half its height in the cold, and 0.74 eV at 300 K. The two states' parabolas cross 2.4 eV up, which is the classical barrier to capture without light. Any error in HSE06's gap passes into these energies. Stiff modes rule the phonons' mean energy, so the Huang–Rhys factor is a lower bound. The hole is taken from its band's edge, though by this method it first traps itself in this crystal, by perhaps 0.29 eV, which would lower the zero-phonon line by as much. In our tests in GaN, this method's emission peaks were 0.15 to 0.9 eV too low.", "The levels on the other sites are only for information, and are from r²SCAN's energies in the first supercell, counted from HSE06's valence-band top. On N3 it costs 0.28 eV more in mid-gap, and has (+2/0) at 2.27 eV; (0/−1) at 4.19 eV; (−1/−2) at 4.45 eV; (−2/−3) at 5.60 eV; (−3/−4) at 5.99 eV. On N4 it costs 0.29 eV more in mid-gap, and has (+2/0) at 2.24 eV; (0/−2) at 4.20 eV; (−2/−3) at 5.82 eV; (−3/−4) at 5.96 eV.", "At a charge of −3 the last electron lies on the host, is repelled by the defect, and is bound by less than the conduction-band bottom moves from r²SCAN to HSE06, so that charge isn't counted. Whether a charge more negative than −2 is stable isn't known, since that turns on an energy that this method can't give.", "These numbers aren't settled, and are only for information. With the Fermi level at the valence-band top, the formation energy came out at 18.45 eV at a charge of −3 and 24.62 eV at −4. Counted from the valence-band top, the runs put the level (−2/−3) at 6.07 eV.", "The charge −1 is stable by only 0.03 eV, which is within this method's error, so it may not be stable at all. Only the nearest neighbours are listed, so longer bonds may be left out. An element's sites are numbered in the order in which the structure lists them. HSE06 often makes so wide a gap too narrow, by a few tenths of an eV or, in the widest, by over 2 eV, so levels may lie further from one edge or both than is given, and one just inside the true gap may be missed. The edges' error also passes into the formation energies of charged states, and of those with a shallow or localised carrier.", "Another form of this crystal is 3 meV per atom lower, so this one may be unstable to a distortion that this supercell can't hold.", "The functionals r²SCAN and HSE06 agree that this defect can turn positive (a donor level) or negative (an acceptor level), but not on its charges: in r²SCAN it is stable at a charge of +2, 0, −1 and −2; in HSE06 at +2, 0 and −2. A level counts here however deep it is, and needn't dope the crystal. Further charges may be stable in each. The one level that can be compared is (+2/0): r²SCAN and HSE06 put it 28% and 27% of the way up their gaps, and differ by 1% of the gap. These results aren't independent: the hybrid starts from r²SCAN's structures and spins and tries no other charge, and r²SCAN takes HSE06's band edges. The defect wasn't calculated in DD-RSH-CAM."]}, "run_times": {"this_property": ["Our DFT code, r²SCAN single point (28 atoms, 36 k-points): 8 s on 4 vCPUs (AMD EPYC).", "Our DFT code, HSE06 single point with band energies (28 atoms, 24 k-points, bands at 1 k-point): 51 s on 16 vCPUs (AMD EPYC).", "Our DFT code, r²SCAN single point with band energies (28 atoms, 80 k-points, bands at 4 k-points): 10 s on 4 vCPUs (AMD EPYC).", "Our DFT code, r²SCAN DFPT Γ-point phonons, permittivity and Born charges with their ground state (28 atoms, 36 k-points, further k-points of its own for the field's response): 52 s on 16 vCPUs (AMD EPYC).", "pydefect, finite-size charge corrections, 97 runs: 2 to 4 s each on 4 vCPUs, summing to 4.2 min.", "Its runs, timed or not, include those on the perfect crystal, and any on an element, but not those behind its hull of competing phases."]}}